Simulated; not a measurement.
{"material": "amorphous Nb₅₇Pb₂₂Ba₂₁ oxide", "family": "optical oxide films and glasses", "design": {"base": "Nb", "second": "Pb", "second_percent": 22, "third": "Ba", "third_percent": 21, "fourth": null, "fourth_percent": 0}, "nominal_atomic_percent": {"Ba": 7.36, "Nb": 19.96, "O": 64.97, "Pb": 7.71}, "method": "One cell of this glass, which learned potentials quenched from the melt and DFT then relaxed. One cell's values scatter about the glass's. Springs kept the hot anions from pairing. So fast a quench leaves more disorder than a real glass has, and the composition may really crystallise or unmix. VASP then calculated the cells in r²SCAN+rVV10 at one k-point, without spin. A cell counts as relaxed if no force is over 0.15 eV/Å. A learned potential proposes how the ions follow a strain or a field, and directions in which it slides are pinned. That can leave one cell's modulus a fifth too high. The moduli are Voigt's averages, an upper bound. Neighbours are counted within 1.32 times the cation's usual distance to its three nearest anions, and their means are over the cations. The mean bond length averages each kind of bond's median. The formation energy is from the elements' crystals and molecules, whose runs had their own cutoff and k-meshes, with no correction. The electrons' responses are plain r²SCAN's. The spectrum is of independent electrons on a finer mesh, with the empty bands raised by HSE06's shift. Tauc's line is fitted where α is 30,000 to 200,000 per cm, and no gap is given where it ends well below the cells' lowest transitions. The index is at 633 nm, from ε∞ in a finite field, with that spectrum's dispersion.", "check_against_measurements": {"summary": "Against measurements on dense films and bulk glasses of oxides and oxynitrides, this method's mean error, and its root-mean-square error in a change, were: density 1% low and 5% (45 cases); Young's modulus 18% low and 21% (29 cases); index 1% high and 3% (34 cases); dielectric constant κ 3% low and 37% (76 cases); Tauc gap 13% low and 23% (31 cases, and 1 with no value). Over amorphous materials of all sorts, they were 1% high and 2% for 50 bond lengths, and 1% high and 13% for 53 coordination numbers. No formation energy or thermal conductivity was compared.", "properties": {"density": {"bar": "met", "least_change_taken_as_resolved": "12%"}, "Young's modulus": {"bar": "missed, with an error in a change of 21% (23% among films), against a bar of 11% and 64% for predicting no change", "least_change_taken_as_resolved": "26%"}, "refractive index": {"bar": "missed, with an error in a change of 4.1% among films, against a bar of 3.5% and 19% for predicting no change", "least_change_taken_as_resolved": "7%"}, "dielectric constant κ": {"bar": "missed, with an error in a change of 37% (45% among films), against a bar of 15% and 90% for predicting no change", "least_change_taken_as_resolved": "57%"}, "Tauc gap": {"bar": "missed, with an error in a change of 23%, against a bar of 9% and 39% for predicting no change", "least_change_taken_as_resolved": "26%"}, "mean bond length": {"bar": "missed, with an error in a change of 2.7% among films, against a bar of 2% and 22% for predicting no change", "least_change_taken_as_resolved": "4%"}, "mean coordination number": {"bar": "missed, with an error in a change of 13% (15% among films), against a bar of 10% and 69% for predicting no change", "least_change_taken_as_resolved": "17%"}}}, "atoms_in_the_cell": {"Ba": 8, "Nb": 20, "O": 65, "Pb": 7}, "density_g_per_cm3": 5.226, "youngs_modulus_gpa": 36.843, "mean_coordination": 5.8, "mean_bond_length_angstrom": 2.287, "formation_energy_ev_per_atom": -2.779, "static_dielectric_constant": 16.326, "refractive_index": 2.01, "tauc_gap_ev": 4.046, "bulk_modulus_gpa": 33.728, "shear_modulus_gpa": 13.977, "electronic_dielectric_constant": 3.854, "hse06_gap_between_levels_at_gamma_ev": 3.709, "failures": [], "structure_from_the_learned_potential": {"cubic_cell_side_angstrom": 12.144, "positions_angstrom": {"Ba": [[4.722, 6.225, 5.026], [5.296, 0.537, 5.876], [11.221, 10.964, 10.467], [1.919, 2.674, 3.974], [8.396, 5.585, 1.288], [10.236, 2.067, 7.208], [7.838, 1.427, 0.249], [5.026, 7.089, 9.645]], "Nb": [[12.074, 11.493, 4.591], [8.156, 11.399, 7.941], [7.227, 3.912, 9.974], [3.959, 8.18, 1.076], [2.117, 0.314, 12.088], [9.988, 1.956, 2.878], [2.774, 9.668, 4.331], [1.558, 11.918, 7.328], [2.843, 2.907, 7.211], [5.303, 3.205, 3.024], [7.963, 4.07, 4.385], [7.017, 8.721, 6.476], [8.822, 5.52, 7.601], [1.055, 2.684, 9.939], [8.826, 7.491, 10.1], [0.048, 2.619, 0.773], [1.151, 9.683, 1.436], [3.128, 10.051, 9.321], [6.51, 8.787, 2.759], [6.7, 10.317, 11.228]], "O": [[7.752, 0.717, 6.981], [5.619, 2.843, 1.217], [6.688, 8.345, 4.66], [1.663, 10.751, 5.603], [7.14, 11.183, 9.58], [2.584, 8.694, 2.594], [0.541, 11.228, 0.505], [9.762, 2.922, 4.652], [9.758, 9.018, 9.44], [10.676, 10.435, 4.517], [3.096, 11.598, 1.231], [11.683, 3.485, 2.389], [6.579, 4.869, 3.318], [4.416, 2.18, 7.957], [2.712, 8.366, 8.988], [3.011, 1.802, 11.195], [5.532, 9.283, 0.857], [3.868, 4.332, 3.064], [8.61, 3.108, 2.358], [4.906, 7.625, 2.719], [8.306, 10.665, 12.085], [2.329, 3.817, 9.042], [9.53, 7.023, 11.63], [11.707, 3.331, 9.137], [9.753, 11.997, 8.635], [10.064, 6.444, 8.788], [3.074, 8.237, 5.326], [0.732, 3.809, 11.624], [0.381, 1.285, 11.204], [1.101, 10.586, 3.243], [9.215, 5.432, 3.742], [7.641, 4.872, 6.035], [2.44, 8.933, 0.144], [10.394, 4.93, 6.698], [4.784, 9.79, 10.119], [7.619, 6.011, 9.285], [7.177, 8.402, 10.616], [3.623, 4.014, 6.018], [8.497, 7.371, 6.89], [3.387, 11.198, 7.774], [5.524, 4.601, 10.473], [5.803, 7.614, 7.215], [4.167, 6.677, 0.133], [11.868, 8.687, 1.429], [2.367, 11.267, 10.655], [1.517, 1.731, 1.434], [7.948, 8.032, 2.042], [6.748, 2.118, 10.074], [8.42, 3.784, 8.382], [6.698, 2.581, 4.397], [10.523, 1.705, 0.894], [2.565, 1.284, 6.164], [4.338, 10.576, 4.061], [7.099, 10.527, 2.87], [4.31, 1.689, 3.578], [8.271, 3.914, 11.433], [5.821, 11.81, 11.908], [0.93, 10.671, 8.512], [12.003, 0.141, 6.387], [1.467, 1.301, 8.579], [11.684, 0.963, 3.703], [6.367, 10.39, 6.969], [8.783, 9.891, 6.875], [0.971, 3.553, 6.563], [9.055, 0.429, 2.751]], "Pb": [[0.333, 5.182, 7.886], [3.989, 4.039, 12.046], [10.501, 8.568, 7.357], [5.103, 11.996, 2.152], [11.164, 4.942, 4.458], [4.861, 0.867, 9.737], [9.342, 10.283, 2.15]]}}, "structure_relaxed_by_dft": {"cubic_cell_side_angstrom": 12.006, "positions_angstrom": {"Ba": [[4.725, 6.174, 5.004], [5.246, 0.576, 5.8], [11.031, 10.86, 10.425], [1.844, 2.702, 4.0], [7.929, 5.505, 1.153], [10.27, 2.09, 7.068], [7.774, 1.356, 0.226], [4.956, 6.912, 9.501]], "Nb": [[11.903, 11.295, 4.562], [8.081, 11.389, 7.853], [7.183, 3.762, 9.79], [3.956, 8.076, 1.032], [2.093, 0.309, 0.001], [9.833, 1.969, 2.87], [2.743, 9.521, 4.246], [1.565, 11.766, 7.271], [2.81, 2.906, 7.199], [5.187, 3.201, 2.973], [7.862, 4.06, 4.33], [6.976, 8.694, 6.444], [8.729, 5.463, 7.478], [1.021, 2.71, 9.855], [8.791, 7.352, 9.976], [0.056, 2.63, 0.813], [1.125, 9.508, 1.367], [3.023, 9.847, 9.243], [6.481, 8.712, 2.758], [6.63, 10.148, 11.091]], "O": [[7.717, 0.814, 6.836], [5.543, 2.822, 1.174], [6.7, 8.269, 4.636], [1.697, 10.671, 5.514], [7.013, 11.031, 9.443], [2.558, 8.517, 2.509], [0.504, 11.116, 0.559], [9.576, 2.954, 4.613], [9.743, 8.884, 9.352], [10.503, 10.218, 4.471], [3.039, 11.393, 1.287], [11.522, 3.462, 2.447], [6.426, 4.842, 3.263], [4.4, 2.167, 7.865], [2.627, 8.152, 8.903], [3.024, 1.764, 11.123], [5.518, 9.185, 0.816], [3.743, 4.316, 2.989], [8.444, 3.094, 2.309], [4.907, 7.526, 2.671], [8.262, 10.559, 11.886], [2.339, 3.823, 8.996], [9.428, 6.843, 11.524], [11.548, 3.391, 9.068], [9.629, 12.005, 8.64], [10.025, 6.302, 8.689], [2.946, 8.081, 5.25], [0.768, 3.82, 11.54], [0.375, 1.313, 11.13], [1.032, 10.327, 3.221], [9.028, 5.45, 3.578], [7.492, 4.962, 5.934], [2.426, 8.789, 0.063], [10.296, 4.966, 6.495], [4.696, 9.608, 10.026], [7.556, 5.896, 9.155], [7.121, 8.25, 10.5], [3.558, 4.024, 5.988], [8.437, 7.381, 6.924], [3.357, 10.998, 7.701], [5.508, 4.455, 10.354], [5.725, 7.599, 7.144], [4.212, 6.565, 0.106], [11.689, 8.528, 1.289], [2.35, 11.137, 10.586], [1.516, 1.741, 1.488], [7.932, 7.96, 2.046], [6.738, 1.969, 9.874], [8.355, 3.699, 8.174], [6.576, 2.603, 4.371], [10.413, 1.68, 0.912], [2.523, 1.254, 6.149], [4.365, 10.335, 3.962], [7.057, 10.461, 2.796], [4.209, 1.678, 3.544], [8.254, 3.78, 11.231], [5.74, 11.659, 11.757], [0.944, 10.501, 8.483], [11.82, 0.002, 6.385], [1.425, 1.3, 8.52], [11.515, 0.923, 3.736], [6.318, 10.376, 6.876], [8.746, 9.883, 6.839], [0.915, 3.481, 6.526], [8.935, 0.424, 2.756]], "Pb": [[0.307, 5.235, 7.778], [3.88, 3.976, 11.905], [10.478, 8.542, 7.248], [5.068, 11.877, 2.129], [11.022, 5.147, 4.243], [4.791, 0.757, 9.641], [9.305, 10.135, 2.1]]}}, "run_times": ["melt and quench on the learned potential PET-MAD-S 1.6 (with VASP's single points, to correct its pressure), 6 runs (98 to 102 atoms): 6,054 to 7,083 s each on 4 vCPUs (AMD EPYC).", "r²SCAN+rVV10 relaxation in VASP, 6 runs (98 to 102 atoms): 384 to 2,083 s each on 16 vCPUs (AMD EPYC, Intel Xeon).", "r²SCAN response to a field in VASP, with no result: 5,437 s on 16 vCPUs (Intel Xeon).", "r²SCAN+rVV10 elastic constants in VASP, 6 runs (98 to 102 atoms): 914 to 2,015 s each on 16 vCPUs (AMD EPYC, Intel Xeon).", "HSE06 levels in VASP, 4 runs (100 atoms): 388 to 491 s each on 16 vCPUs (AMD EPYC, Intel Xeon).", "r²SCAN optical spectrum in VASP, 4 runs (100 atoms): 872 to 1,733 s each on 16 vCPUs (AMD EPYC).", "r²SCAN response to a field in VASP, 3 runs (100 atoms): 2,073 to 5,742 s each on 16 vCPUs (AMD EPYC, Intel Xeon).", "r²SCAN response to a field in VASP (again, by damped steps, as the Born charges had missed their sum rule), 2 runs (100 atoms): 5,261 to 6,802 s each on 16 vCPUs (AMD EPYC, Intel Xeon).", "r²SCAN+rVV10 force constants in VASP, 2 runs (100 atoms): 723 to 1,101 s each on 16 vCPUs (AMD EPYC, Intel Xeon).", "r²SCAN response to a field in VASP (again, by damped steps, as the Born charges had missed their sum rule), with no result: 4,936 s on 16 vCPUs (Intel Xeon)."]}